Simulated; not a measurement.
{"material": "amorphous SiO₂/largely crystalline HfO₂ with an oxide layer of 75% Nb and 25% Lu", "family": "dipole layers between amorphous silica and largely crystalline hafnia", "design": {"dopant": "Lu", "codopant": "Nb", "share": 75}, "added_cations_1e14_per_cm2": {"Lu": 1.81, "Nb": 5.44}, "method": "Learned potentials made this structure. NEP89 quenched the two films, and PET-MAD relaxed them, and then, with every mass set to 25 u, melted the middle of the stack at 5000 K, held it at 3200 K for 4.5 ps, cooled it to 1400 K in 9 ps and then to 100 K, and relaxed it. r²SCAN at 500 eV (PAW, Γ point, dipole correction) then relaxed it for up to 12 steps, towards 0.12 eV/Å. Atoms tagged 0 stayed where the potentials put them, and those tagged 2 moved as one body. The undoped stacks' and crystalline oxides' values were calculated beforehand in the DFT code, with the same PAW files. A threshold shift is the vacuum step of a blank, which is the same stack with a layer of HfO₂, less this stack's.", "check_against_measurements": "This method missed its check: for six elements, differences between mean shifts were 0.32 V off, where 0.25 was allowed and predicting no change gives 0.44. That supports a large change's direction, and not its size. The other quantities are unchecked. No measured shift was compared for Lu. No measured shift was compared for Nb.", "limits": "There is no silicon channel, gate metal or fixed charge, and the layer was put at the interface by hand. The potentials have no explicit long-range electrostatics. PET-MAD's energies favour large dipoles more than r²SCAN's do, so it probably exaggerates differences between layers. The slab's free faces can set its gap. The melt's height is fixed by an assumed volume for each oxide, which the added thickness mostly repeats.", "note": "This is one small glass. Its step scatters from glass to glass by 0.6 to 1.2 V, depending on the layer, so only the mean of many is a prediction. A state's shares are as the DFT code divides it among the atoms, and another division would give other shares.", "zero_of_the_shifts": "The blank only adds HfO₂ to HfO₂, which should shift nothing, yet its vacuum step lies 0.26 ± 0.05 V from that of the stack with no layer, for an unknown cause. So the zero of these shifts is unsure by about that much, and those from the blank were mostly more negative than the measured ones. This layer's mean shift is negative from the blank and positive from the stack with no layer, so the calculation doesn't show which way it moves a threshold.", "threshold_shift_of_all_cells_V": {"mean": -0.07, "standard_error": 0.066, "cells": 128, "mean_from_the_stack_with_no_layer": 0.194}, "r2SCAN": {"vacuum_step_hafnia_less_silica_eV": -1.065, "slab_gap_eV": 3.051, "highest_filled_state_shares": {"Si": 0.0, "O": 0.94, "Hf": 0.04, "Lu": 0.0, "Nb": 0.02}, "lowest_empty_state_shares": {"Si": 0.0, "O": 0.32, "Hf": 0.03, "Lu": 0.01, "Nb": 0.64}, "threshold_shift_V": -0.308, "largest_force_left_eV_per_angstrom": 0.12, "dopants": {"Lu": {"effective_coordination_number": 5.15, "oxygen_bond_angstrom": 2.234, "share_of_its_oxygens_on_Si": 0.3, "share_of_its_oxygens_on_Hf": 0.5}, "Nb": {"effective_coordination_number": 4.92, "oxygen_bond_angstrom": 1.952, "share_of_its_oxygens_on_Si": 0.08, "share_of_its_oxygens_on_Hf": 0.69}}, "Si_O_Si_bridges": 45, "oxygens_on_one_Si": 6, "O_O_bonds": 0}, "structure_from_the_learned_potentials": {"cell_angstrom": [10.5, 10.5, 29.0], "elements": "Si Si Si O Si O Si O O O O Si Si Si Si O O Si O Si Si O O Si O Si O O Si O O Si O Si O Si Si O Si Si Si O O O O O O O O Si O O O O Si O O O O O O O O O O O O O O O O O O Hf Hf O O O O O O O O O Hf O O O O O O O O Hf O O O Hf O Hf O O Hf O Hf Hf Hf O O O Hf O O Hf Hf O O Hf O O Hf Hf O O O Hf Hf O O Hf Hf O Hf O O O O Hf Hf O O Hf O O O Lu O O O O O Nb O O O Nb O Lu O Nb O O Nb Nb O O O O Nb O", "tags": "10111100011101110101110110100110100001000111000001010100100100000101011121111211211122212221211122121122112222222211222211212111121121211212122111111111111111111111111111", "positions_angstrom": [[2.961, 7.106, 10.984], [4.583, 10.281, 5.945], [5.606, 6.079, 10.833], [0.882, 0.321, 11.056], [9.149, 9.011, 13.114], [8.456, 3.827, 9.918], [7.96, 3.932, 8.33], [3.571, 0.845, 5.187], [2.392, 4.998, 7.449], [6.612, 3.326, 14.904], [5.913, 6.912, 9.484], [8.434, 6.344, 11.655], [2.43, 1.911, 5.704], [4.488, 1.394, 12.583], [4.569, 3.192, 10.242], [3.016, 0.572, 9.618], [4.439, 0.126, 7.548], [1.86, 4.367, 11.555], [9.932, 1.533, 7.203], [9.528, 3.698, 11.173], [9.906, 10.303, 10.595], [4.413, 6.811, 11.656], [4.771, 2.489, 8.726], [2.427, 10.326, 10.934], [5.393, 4.552, 10.35], [3.667, 1.329, 8.349], [3.175, 6.52, 9.486], [2.744, 3.464, 5.276], [8.448, 7.494, 6.502], [8.812, 7.504, 12.672], [5.667, 0.662, 13.441], [3.612, 7.319, 6.232], [1.905, 6.051, 11.675], [7.721, 10.218, 5.763], [0.664, 5.128, 5.583], [2.115, 6.365, 8.28], [6.062, 6.389, 7.97], [9.488, 2.44, 12.135], [2.249, 4.91, 5.824], [8.604, 1.15, 8.057], [9.87, 1.815, 5.599], [3.072, 3.63, 10.75], [10.267, 8.862, 9.937], [8.814, 6.704, 10.125], [9.361, 3.34, 5.262], [0.924, 1.578, 5.134], [7.606, 2.42, 7.872], [9.434, 7.773, 7.78], [8.337, 8.736, 5.461], [9.933, 7.458, 9.242], [4.711, 6.505, 7.11], [5.121, 2.064, 11.253], [7.852, 10.403, 7.376], [8.946, 10.066, 11.885], [9.651, 4.77, 6.006], [9.295, 4.494, 7.578], [0.698, 6.484, 9.033], [6.132, 10.405, 5.418], [3.072, 6.178, 5.176], [9.312, 5.064, 12.145], [4.128, 8.732, 5.646], [7.008, 7.414, 7.196], [8.808, 6.131, 5.671], [6.715, 4.896, 7.96], [2.352, 7.602, 7.242], [10.356, 10.472, 15.561], [8.712, 0.802, 5.02], [2.561, 8.682, 10.966], [2.51, 1.845, 7.331], [9.116, 0.762, 9.548], [6.874, 6.052, 11.805], [0.565, 3.957, 10.67], [8.531, 1.604, 23.907], [3.164, 6.715, 19.896], [8.27, 10.351, 19.887], [1.78, 5.122, 20.148], [1.712, 4.986, 15.708], [8.5, 3.355, 21.952], [9.29, 2.205, 17.278], [4.633, 6.676, 18.481], [0.846, 8.59, 23.98], [1.491, 0.012, 18.315], [6.397, 0.57, 16.549], [9.708, 5.354, 20.135], [4.655, 5.092, 22.436], [8.534, 8.597, 23.916], [8.498, 10.344, 21.96], [7.141, 5.37, 16.132], [5.775, 3.346, 22.14], [3.285, 1.597, 23.919], [8.503, 6.854, 21.951], [6.876, 0.973, 19.247], [0.53, 6.849, 22.151], [2.963, 3.422, 19.914], [9.684, 1.352, 20.227], [7.162, 6.092, 18.561], [3.286, 8.588, 23.907], [7.244, 6.846, 23.533], [4.371, 1.612, 20.174], [9.91, 5.101, 22.438], [1.351, 8.327, 16.746], [4.383, 10.306, 18.278], [7.239, 3.35, 23.533], [3.251, 6.826, 21.959], [8.343, 6.998, 19.882], [3.018, 10.417, 19.823], [9.911, 8.596, 22.45], [3.245, 10.349, 21.962], [3.246, 3.337, 21.953], [3.284, 5.084, 23.913], [9.911, 1.598, 22.445], [0.844, 1.598, 23.975], [0.841, 5.098, 23.971], [7.242, 10.348, 23.541], [5.416, 8.544, 18.28], [4.268, 3.518, 18.371], [0.523, 3.348, 22.154], [1.995, 10.344, 23.55], [6.095, 8.594, 23.964], [0.524, 10.345, 22.167], [0.254, 1.572, 18.601], [5.58, 4.979, 17.615], [6.09, 5.097, 23.962], [9.381, 10.124, 18.115], [8.531, 5.105, 23.903], [8.379, 10.301, 16.149], [5.363, 1.699, 18.224], [4.111, 2.555, 13.665], [4.342, 2.163, 16.189], [1.994, 6.84, 23.543], [0.505, 8.75, 18.513], [4.418, 8.579, 20.2], [4.654, 1.598, 22.442], [9.66, 8.617, 20.302], [6.092, 1.603, 23.966], [9.516, 3.897, 14.84], [7.095, 8.629, 19.574], [4.662, 8.592, 22.44], [2.826, 3.359, 15.084], [5.77, 10.347, 22.156], [2.669, 10.183, 14.737], [1.995, 3.344, 23.541], [5.776, 6.842, 22.142], [1.089, 3.462, 18.373], [9.664, 7.128, 18.232], [10.112, 1.92, 14.093], [9.404, 4.823, 17.337], [4.184, 5.293, 16.153], [4.147, 8.045, 16.542], [1.895, 6.374, 18.087], [1.715, 4.016, 13.144], [5.816, 1.712, 15.048], [0.259, 8.987, 13.35], [1.389, 2.203, 15.2], [8.207, 1.561, 15.099], [8.288, 3.416, 16.217], [3.28, 0.414, 12.167], [0.41, 5.603, 14.189], [1.87, 1.685, 20.022], [1.27, 9.237, 14.995], [2.051, 7.266, 14.603], [1.932, 8.514, 19.868], [0.365, 5.185, 18.621], [8.339, 6.69, 16.704], [6.702, 3.246, 17.585], [9.552, 6.868, 15.372], [4.314, 5.068, 20.414], [7.378, 8.366, 16.87], [2.851, 6.764, 16.259], [8.253, 9.405, 14.381]]}, "structure_after_r2SCAN": {"cell_angstrom": [10.5, 10.5, 29.0], "elements": "Si Si Si O Si O Si O O O O Si Si Si Si O O Si O Si Si O O Si O Si O O Si O O Si O Si O Si Si O Si Si Si O O O O O O O O Si O O O O Si O O O O O O O O O O O O O O O O O O Hf Hf O O O O O O O O O Hf O O O O O O O O Hf O O O Hf O Hf O O Hf O Hf Hf Hf O O O Hf O O Hf Hf O O Hf O O Hf Hf O O O Hf Hf O O Hf Hf O Hf O O O O Hf Hf O O Hf O O O Lu O O O O O Nb O O O Nb O Lu O Nb O O Nb Nb O O O O Nb O", "tags": "10111100011101110101110110100110100001000111000001010100100100000101011121111211211122212221211122121122112222222211222211212111121121211212122111111111111111111111111111", "positions_angstrom": [[2.954, 7.1, 10.978], [4.583, 10.281, 5.945], [5.63, 6.091, 10.865], [0.847, 0.321, 11.009], [9.171, 9.029, 13.066], [8.448, 3.808, 9.914], [7.96, 3.932, 8.33], [3.571, 0.845, 5.187], [2.392, 4.998, 7.449], [6.534, 3.379, 14.756], [5.906, 6.892, 9.49], [8.484, 6.358, 11.66], [2.43, 1.911, 5.704], [4.428, 1.377, 12.552], [4.583, 3.206, 10.242], [3.004, 0.558, 9.601], [4.439, 0.126, 7.548], [1.842, 4.367, 11.521], [9.932, 1.533, 7.203], [9.525, 3.651, 11.154], [9.888, 10.271, 10.55], [4.396, 6.782, 11.661], [4.771, 2.489, 8.726], [2.388, 10.318, 10.907], [5.466, 4.532, 10.446], [3.667, 1.329, 8.349], [3.176, 6.521, 9.479], [2.744, 3.464, 5.276], [8.448, 7.494, 6.502], [9.095, 7.434, 12.691], [5.605, 0.632, 13.395], [3.612, 7.319, 6.232], [1.876, 6.05, 11.646], [7.721, 10.218, 5.763], [0.664, 5.128, 5.583], [2.115, 6.365, 8.28], [6.062, 6.389, 7.97], [9.513, 2.398, 12.121], [2.249, 4.91, 5.824], [8.604, 1.15, 8.057], [9.87, 1.815, 5.599], [3.085, 3.681, 10.718], [10.324, 8.859, 9.877], [8.829, 6.715, 10.129], [9.361, 3.34, 5.262], [0.924, 1.578, 5.134], [7.606, 2.42, 7.872], [9.434, 7.773, 7.78], [8.337, 8.736, 5.461], [9.949, 7.449, 9.229], [4.711, 6.505, 7.11], [5.074, 2.031, 11.225], [7.852, 10.403, 7.376], [8.85, 9.939, 11.754], [9.651, 4.77, 6.006], [9.295, 4.494, 7.578], [0.696, 6.457, 9.022], [6.132, 10.405, 5.418], [3.072, 6.178, 5.176], [9.278, 5.014, 12.123], [4.128, 8.732, 5.646], [7.008, 7.414, 7.196], [8.808, 6.131, 5.671], [6.715, 4.896, 7.96], [2.352, 7.602, 7.242], [10.278, 10.57, 15.56], [8.712, 0.802, 5.02], [2.554, 8.675, 10.954], [2.51, 1.845, 7.331], [9.104, 0.762, 9.538], [6.903, 6.214, 11.843], [0.552, 3.942, 10.636], [8.358, 1.6, 23.8], [3.016, 6.715, 19.79], [8.113, 10.349, 19.787], [1.621, 5.121, 20.056], [1.586, 5.072, 15.59], [8.328, 3.351, 21.846], [9.141, 2.167, 17.155], [4.487, 6.679, 18.372], [0.674, 8.586, 23.874], [1.336, -0.013, 18.239], [6.295, 0.55, 16.463], [9.546, 5.35, 20.044], [4.483, 5.088, 22.33], [8.362, 8.592, 23.81], [8.325, 10.339, 21.854], [6.963, 5.394, 16.033], [5.602, 3.342, 22.034], [3.112, 1.593, 23.812], [8.331, 6.85, 21.845], [6.732, 0.973, 19.145], [0.358, 6.845, 22.045], [2.799, 3.414, 19.81], [9.536, 1.343, 20.107], [7.006, 6.08, 18.466], [3.114, 8.583, 23.8], [7.072, 6.841, 23.427], [4.213, 1.602, 20.069], [9.738, 5.096, 22.332], [1.223, 8.339, 16.678], [4.235, 10.297, 18.161], [7.067, 3.346, 23.426], [3.079, 6.822, 21.852], [8.177, 6.994, 19.786], [2.872, 10.413, 19.715], [9.738, 8.591, 22.343], [3.073, 10.345, 21.856], [3.074, 3.333, 21.847], [3.112, 5.079, 23.806], [9.739, 1.594, 22.339], [0.672, 1.594, 23.869], [0.669, 5.094, 23.864], [7.07, 10.343, 23.434], [5.277, 8.544, 18.158], [4.118, 3.51, 18.277], [0.35, 3.344, 22.048], [1.823, 10.34, 23.444], [5.923, 8.589, 23.858], [0.352, 10.341, 22.06], [0.113, 1.564, 18.49], [5.418, 4.976, 17.515], [5.917, 5.092, 23.856], [9.225, 10.106, 18.022], [8.359, 5.1, 23.797], [8.27, 10.331, 16.084], [5.219, 1.69, 18.107], [4.064, 2.556, 13.612], [4.299, 2.198, 16.11], [1.822, 6.836, 23.437], [0.353, 8.734, 18.447], [4.263, 8.579, 20.087], [4.482, 1.593, 22.336], [9.496, 8.61, 20.208], [5.92, 1.599, 23.859], [9.425, 3.923, 14.782], [6.942, 8.628, 19.458], [4.49, 8.587, 22.334], [2.808, 3.447, 15.032], [5.598, 10.343, 22.05], [2.638, 10.287, 14.792], [1.822, 3.34, 23.435], [5.604, 6.838, 22.036], [0.922, 3.468, 18.283], [9.508, 7.12, 18.149], [10.11, 1.96, 14.138], [9.219, 4.809, 17.274], [4.011, 5.245, 16.061], [4.019, 8.003, 16.399], [1.722, 6.384, 18.004], [1.676, 4.004, 13.102], [5.78, 1.742, 14.954], [0.26, 9.265, 13.303], [1.363, 2.311, 15.286], [8.063, 1.576, 15.004], [8.155, 3.44, 16.133], [3.202, 0.418, 12.159], [0.249, 5.641, 14.069], [1.72, 1.681, 19.908], [1.224, 9.356, 14.988], [1.893, 7.363, 14.501], [1.777, 8.498, 19.789], [0.209, 5.19, 18.545], [8.171, 6.695, 16.622], [6.569, 3.24, 17.455], [9.436, 6.854, 15.343], [4.166, 5.069, 20.3], [7.229, 8.369, 16.779], [2.664, 6.781, 16.146], [8.241, 9.381, 14.319]]}, "run_times": ["melt and quench of 2 cells with the learned potential PET-MAD, 64 runs (170 atoms): 2,197 to 5,024 s each on 4 vCPUs (AMD EPYC, Intel Xeon).", "r²SCAN relaxation, 128 runs (170 atoms): 110 to 1,292 s each on 16 vCPUs (AMD EPYC, Intel Xeon).", "HSE06 single point, 4 runs (170 atoms): 473 to 808 s each on 16 vCPUs (AMD EPYC, Intel Xeon)."]}